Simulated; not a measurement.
{"material": "amorphous Sb₃₄Ge₁₈Se₂₅Te₂₃", "family": "selector and phase-change alloys", "design": {"base": "Sb", "second": "Te", "second_percent": 23, "third": "Ge", "third_percent": 18, "fourth": "Se", "fourth_percent": 25}, "nominal_atomic_percent": {"Ge": 18.0, "Sb": 34.0, "Se": 25.0, "Te": 23.0}, "method": "One cell of this glass, which learned potentials quenched from the melt and DFT then relaxed. One cell's values scatter about the glass's. The melts were cooled under a load, which was chosen to bring six trial glasses near their measured densities. So fast a quench leaves more disorder than a real glass has, and the composition may really crystallise or unmix. VASP then calculated the cells in r²SCAN+rVV10 at one k-point, without spin. A cell counts as relaxed if no force is over 0.15 eV/Å. A learned potential proposes how the ions follow a strain or a field, and directions in which it slides are pinned. That can leave one cell's modulus a fifth too high. The moduli are Voigt's averages, an upper bound. Neighbours are counted within 0.4 Å of the sum of their covalent radii but not across four-membered rings, and their means are over the atoms. The mean bond length averages each kind of bond's median. The formation energy is from the elements' crystals and molecules, whose runs had their own cutoff and k-meshes, with no correction. The electrons' responses are plain r²SCAN's. The spectrum is of independent electrons on a finer mesh, with the empty bands raised by HSE06's shift. Tauc's line is fitted where α is 100,000 to 400,000 per cm. The index is at 1550 nm, from that spectrum alone. The index leaves out the defects' absorption, below the Tauc gap or under 0.25 eV in r²SCAN. A nearly gapless cell's index can be a fifth from the others'.", "check_against_measurements": {"summary": "Against measurements on chalcogenide films and glasses, this method's mean error, and its root-mean-square error in a change, were: density 3% low and 4% (32 cases, and 1 with no value); Young's modulus 14% low and 20% (32 cases); index 7% high and 11% (18 cases); dielectric constant κ 4% high and 24% (8 cases, and 2 with no value); Tauc gap 22% low and 29% (27 cases). Over amorphous materials of all sorts, they were 1% high and 2% for 50 bond lengths, and 1% high and 13% for 53 coordination numbers. Between like materials the Tauc gap did no better than predicting no change. There were too few cases to judge dielectric constant κ. No formation energy or thermal conductivity was compared.", "properties": {"density": {"bar": "met", "least_change_taken_as_resolved": "10%"}, "Young's modulus": {"bar": "missed, with an error in a change of 20%, against a bar of 13% and 44% for predicting no change", "least_change_taken_as_resolved": "22%"}, "refractive index": {"bar": "missed, with an error in a change of 11%, against a bar of 3.5% and 22% for predicting no change", "least_change_taken_as_resolved": "13%"}, "mean bond length": {"bar": "missed, with an error in a change of 2.7% among films, against a bar of 2% and 22% for predicting no change", "least_change_taken_as_resolved": "4%"}, "mean coordination number": {"bar": "missed, with an error in a change of 13% (15% among films), against a bar of 10% and 69% for predicting no change", "least_change_taken_as_resolved": "17%"}}, "failed": {"Tauc gap, between like materials": "an error in a change of 29%, against a bar of 9% and 24% for predicting no change"}}, "atoms_in_the_cell": {"Ge": 18, "Sb": 34, "Se": 25, "Te": 23}, "density_g_per_cm3": 5.602, "youngs_modulus_gpa": 29.251, "mean_coordination": 2.88, "mean_bond_length_angstrom": 2.722, "formation_energy_ev_per_atom": -0.044, "bulk_modulus_gpa": 21.42, "shear_modulus_gpa": 11.494, "failures": [], "structure_from_the_learned_potential": {"cubic_cell_side_angstrom": 14.454, "positions_angstrom": {"Ge": [[8.452, 2.007, 5.417], [1.803, 4.118, 3.208], [11.703, 1.001, 4.311], [10.808, 14.117, 2.424], [12.666, 9.28, 6.486], [10.148, 8.974, 9.452], [6.841, 10.164, 8.064], [6.751, 1.755, 9.076], [10.735, 10.525, 3.805], [10.301, 11.448, 9.526], [4.553, 11.79, 10.851], [8.85, 12.956, 8.001], [14.437, 6.449, 4.798], [1.944, 13.708, 8.153], [7.052, 4.187, 8.747], [12.869, 4.786, 3.436], [2.293, 4.503, 14.143], [8.578, 9.322, 4.695]], "Sb": [[4.318, 2.582, 6.395], [13.352, 5.962, 8.47], [0.577, 9.394, 7.811], [9.136, 3.491, 1.641], [3.029, 9.261, 2.65], [12.449, 13.821, 11.652], [7.024, 7.265, 5.987], [5.626, 3.117, 3.845], [11.019, 2.477, 8.455], [0.437, 2.493, 7.175], [4.336, 11.884, 2.572], [5.914, 6.528, 12.574], [8.014, 5.316, 10.952], [7.951, 2.88, 12.511], [11.793, 6.723, 1.735], [3.99, 11.802, 5.539], [7.091, 7.2, 1.626], [6.358, 13.741, 13.556], [9.582, 0.891, 0.387], [10.468, 9.483, 0.849], [9.789, 11.958, 12.158], [8.246, 11.443, 0.991], [12.003, 10.328, 13.005], [13.716, 13.388, 7.579], [5.198, 1.864, 12.772], [1.743, 7.035, 11.34], [8.929, 7.793, 13.451], [14.1, 3.348, 11.543], [11.22, 7.872, 11.678], [4.836, 0.384, 10.36], [2.681, 9.32, 12.998], [0.069, 11.88, 3.3], [13.326, 1.063, 9.498], [0.184, 0.51, 0.166]], "Se": [[9.302, 12.593, 3.487], [1.734, 10.578, 5.194], [10.894, 7.905, 7.395], [2.768, 11.688, 9.103], [2.879, 14.2, 5.964], [6.991, 9.925, 2.822], [3.558, 2.912, 2.24], [1.388, 7.165, 6.773], [11.714, 11.375, 5.955], [6.96, 12.032, 9.499], [4.039, 8.115, 0.403], [13.93, 8.151, 10.017], [12.687, 3.698, 6.612], [10.911, 3.257, 3.782], [1.466, 6.445, 2.825], [6.869, 0.704, 1.341], [2.503, 1.16, 9.533], [10.34, 0.495, 6.212], [6.703, 0.849, 6.868], [2.033, 4.069, 5.609], [13.078, 8.414, 4.27], [7.871, 11.29, 6.246], [1.779, 2.269, 13.095], [7.86, 8.274, 9.157], [14.278, 3.179, 2.287]], "Te": [[9.381, 6.565, 3.28], [0.581, 13.133, 12.531], [7.522, 10.195, 12.763], [4.893, 5.111, 7.694], [8.868, 4.344, 6.876], [2.108, 13.651, 2.421], [4.37, 8.906, 10.773], [12.577, 12.783, 1.111], [12.164, 1.739, 13.445], [10.742, 4.929, 14.259], [6.498, 4.611, 0.307], [0.617, 9.87, 1.352], [5.946, 0.221, 3.707], [1.222, 4.493, 9.305], [5.356, 6.506, 3.815], [14.394, 5.758, 13.214], [12.957, 11.46, 9.743], [14.183, 0.513, 4.858], [4.868, 8.907, 6.947], [3.853, 12.487, 13.593], [11.556, 4.648, 10.354], [3.791, 4.849, 11.819], [8.888, 0.97, 10.361]]}}, "structure_relaxed_by_dft": {"cubic_cell_side_angstrom": 14.534, "positions_angstrom": {"Ge": [[8.312, 1.94, 5.38], [1.795, 3.986, 3.19], [11.595, 0.88, 4.315], [10.762, 14.125, 2.363], [12.876, 9.437, 6.505], [10.219, 9.019, 9.54], [6.971, 10.268, 8.124], [6.762, 1.878, 9.2], [10.755, 10.402, 3.838], [10.364, 11.49, 9.7], [4.532, 11.948, 10.816], [8.921, 13.054, 8.246], [0.14, 6.487, 4.889], [1.934, 13.926, 8.046], [7.094, 4.307, 8.861], [12.994, 4.722, 3.64], [2.333, 4.495, 14.232], [8.654, 9.221, 4.852]], "Sb": [[4.296, 2.438, 6.436], [13.572, 6.157, 8.435], [0.853, 9.698, 7.622], [9.076, 3.463, 1.806], [2.938, 9.331, 2.688], [12.531, 13.924, 11.616], [6.715, 7.144, 6.226], [5.588, 2.783, 3.809], [10.942, 2.599, 8.337], [0.416, 2.655, 7.337], [4.237, 11.99, 2.484], [5.912, 6.534, 12.708], [8.066, 5.435, 11.072], [8.057, 2.947, 12.564], [11.74, 6.782, 1.993], [4.169, 12.181, 5.507], [7.076, 7.231, 1.863], [6.612, 13.753, 13.075], [9.438, 0.915, 0.396], [10.615, 9.476, 0.885], [9.878, 11.923, 12.354], [8.253, 11.301, 1.133], [12.181, 10.307, 13.04], [13.783, 13.468, 7.487], [5.345, 1.828, 12.892], [1.645, 7.186, 11.463], [9.057, 7.75, 13.601], [14.161, 3.405, 11.554], [11.351, 7.835, 11.767], [4.803, 0.485, 10.418], [2.62, 9.469, 13.148], [14.445, 12.007, 3.141], [13.236, 1.07, 9.354], [0.209, 0.715, 0.021]], "Se": [[9.371, 12.455, 3.424], [1.766, 11.007, 5.338], [11.102, 8.054, 7.469], [2.83, 11.904, 8.928], [2.819, 14.491, 5.801], [6.98, 9.929, 3.074], [3.526, 2.71, 2.189], [1.626, 7.418, 6.697], [11.872, 11.48, 5.807], [7.049, 12.042, 9.704], [3.951, 8.17, 0.473], [14.095, 8.215, 10.062], [12.764, 3.82, 6.54], [10.94, 3.183, 3.826], [1.421, 6.312, 2.734], [7.042, 0.045, 1.091], [2.428, 1.237, 9.526], [10.2, 0.42, 6.205], [6.683, 0.894, 7.028], [2.098, 4.038, 5.564], [13.17, 8.394, 4.353], [8.136, 11.425, 6.425], [1.85, 2.276, 13.105], [7.931, 8.297, 9.149], [14.285, 3.021, 2.43]], "Te": [[9.364, 6.537, 3.575], [0.575, 13.295, 12.53], [7.685, 10.086, 12.777], [4.93, 5.2, 7.715], [8.802, 4.52, 6.908], [2.019, 13.714, 2.281], [4.325, 9.041, 10.919], [12.595, 12.911, 1.011], [12.317, 1.88, 13.366], [10.818, 4.932, 0.053], [6.491, 4.7, 0.413], [0.532, 9.879, 1.331], [6.406, 0.055, 3.972], [1.326, 4.625, 9.266], [5.246, 6.425, 3.888], [14.437, 5.714, 13.321], [13.016, 11.479, 9.922], [14.088, 0.439, 4.952], [4.848, 9.22, 7.049], [4.095, 12.553, 13.605], [11.709, 4.735, 10.274], [3.853, 4.761, 11.929], [8.97, 1.119, 10.433]]}}, "run_times": ["melt and quench on a learned NEP in LAMMPS, and an anneal on PET-MAD-S 1.6, 6 runs (100 atoms): 1,168 to 1,595 s each on 4 vCPUs (AMD EPYC).", "r²SCAN+rVV10 relaxation in VASP, 6 runs (100 atoms): 509 to 1,311 s each on 16 vCPUs (AMD EPYC).", "r²SCAN response to a field in VASP, 4 runs (100 atoms): 1,933 to 7,888 s each on 16 vCPUs (AMD EPYC, Intel Xeon).", "r²SCAN+rVV10 force constants in VASP, 2 runs (100 atoms): 671 to 776 s each on 16 vCPUs (AMD EPYC).", "r²SCAN+rVV10 elastic constants in VASP, 6 runs (100 atoms): 853 to 1,442 s each on 16 vCPUs (AMD EPYC, Intel Xeon).", "HSE06 levels in VASP, 4 runs (100 atoms): 168 to 261 s each on 16 vCPUs (AMD EPYC, Intel Xeon).", "r²SCAN optical spectrum in VASP, 4 runs (100 atoms): 392 to 793 s each on 16 vCPUs (AMD EPYC, Intel Xeon)."]}